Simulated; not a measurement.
{"formula": "Ba2TcO4", "space_group": "I4/mmm", "property": "effective masses", "method": {"name": "r²SCAN without spin–orbit coupling or phonons, as the bare bands' conductivity masses, averaged over each edge's carriers at 300 K", "program": "The DFT code and BoltzTraP2 26.3.1", "known_error": "We have no test on magnets, whose masses depend strongly on the functional."}, "notes": ["A carrier's mass is the harmonic mean over directions.", "The distance to the next band is the least at one k-point, among the states within 0.1 eV of the edge.", "The masses are averaged over magnetic domains.", "The moments are held in their order, which a real crystal may have lost at 300 K. Another order, even of nearly the same energy, can halve or double a heavy mass.", "Values are capped at 50 mₑ. A heavier mass is only rough, and the interpolation's noise can make it far too light.", "The remaining notes are on the crystal's structure and ground state.", "r²SCAN can choose the wrong magnetic order, or give one to a crystal that really has none."], "caution": "Some of these results are doubtful; see the notes after them.", "values": {"electron_mass_mₑ": 0.69, "electron_masses_by_direction_mₑ": {"in the ab plane": 0.51, "along c": 2.3}, "electron_density_of_states_mass_mₑ": 1.9, "effective_density_of_conduction_states_at_300_K_per_cm3": 6.5e+19, "distance_to_the_next_conduction_band_of_its_spin_eV": 0.06, "hole_mass_mₑ": 2.0, "hole_masses_by_direction_mₑ": {"in the ab plane": 1.3, "along c": "over 50"}, "hole_density_of_states_mass_mₑ": 4.0, "effective_density_of_valence_states_at_300_K_per_cm3": 2e+20, "distance_to_the_next_valence_band_of_its_spin_eV": 0.25}, "structure": {"cell": {"a": 4.025, "c": 13.412}, "sites": [["Ba", "4e", 0, 0, 0.3543], ["Tc", "2a", 0, 0, 0], ["O", "4c", 0, 0.5, 0], ["O", "4e", 0, 0, 0.1531]], "relaxed_in": "r²SCAN", "starting_structure": "a calculated one from the Open Quantum Materials Database"}, "ground_state": {"method": "r²SCAN", "program": "dft", "energy_above_hull_meV_per_atom": 0, "magnetic_order": "antiferromagnetic"}, "notes_on_the_results": {"notes": ["Holes: 1.31 mₑ in the ab plane and over 270 along c, with a harmonic mean of 1.96. Their density-of-states mass, with all bands and valleys, is 4.04 mₑ. At the edge's own wavevector, the next band of its spin lies 0.41 eV lower. Among the states within 0.1 eV of the edge, that vertical distance falls to about 0.25 eV.", "The gap of these bands, 1.63 eV, is well under HSE06's, 2.91, so their edges may be other states than the real ones, or have other shapes.", "The magnetic cell is twice as large as the crystal's primitive cell. That folds the bands, so the next band can be the same one, brought from another wavevector.", "The remaining notes are on the crystal's structure and ground state.", "Without a U, the gap in r²SCAN of a compound with moments on an open d shell can be several times too narrow."]}, "run_times": {"this_property": ["r²SCAN single point with band energies, 6 runs (14 atoms, 200 k-points, spin-polarised): from 15 s (bands at 254 k-points) to 29 s (bands at 320 k-points) on 16 vCPUs (AMD EPYC), summing to 2.1 min.", "BoltzTraP2, band interpolation and Boltzmann transport (14 atoms, 12 bands, 819 irreducible k-points): 27 s on 4 vCPUs (Intel Xeon).", "Together these used 36 vCPU-minutes."]}}